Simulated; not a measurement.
{"formula": "Pd5AgP2", "space_group": "Immm", "property": "Bader charges", "method": {"name": "r²SCAN, with Bader's analysis of the density", "program": "our DFT code", "known_error": "In our tests on over 100 crystals, our DFT code's and VASP's mean charges of an element differed by 0.01 e in the median, and by about 0.3 e at most, in perchlorates, where our DFT code's match a calculation with all the electrons."}, "notes": ["Sites are numbered by element in the order of the structure's list, and are given only where an element's atoms differ by 0.05 e or more.", "A Bader charge is not an oxidation state: in a salt it's usually smaller, and in an alloy it also counts how the atoms share the space.", "Our own script averages the atoms' charges, and gives any maximum of the density on a bond between two like atoms of a non-metal or metalloid to those atoms.", "Electrons between the atoms, as in an electride, count as an atom's unless the density has a maximum there."], "structure": {"cell": {"a": 3.636, "b": 6.191, "c": 11.141}, "sites": [["Pd", "2a", 0, 0, 0], ["Pd", "8l", 0, 0.2582, 0.3537], ["Ag", "2d", 0.5, 0, 0.5], ["P", "4i", 0, 0, 0.2061]], "relaxed_in": "r²SCAN", "starting_structure": "a calculated one from the Alexandria database"}, "values": {"mean_charges_e": {"Pd": -0.04, "Ag": 0.08, "P": 0.07}, "charges_of_unlike_sites_e": {"Pd1": -0.13, "Pd2": -0.02}, "mean_basin_volumes_Å3": {"Pd": 16.2, "Ag": 18.6, "P": 12.9}}, "ground_state": {"method": "r²SCAN", "program": "our DFT code", "energy_above_hull_meV_per_atom": 46, "magnetic_order": "none"}, "run_times": {"this_property": ["Our DFT code, r²SCAN single point with Bader charges (8 atoms, 768 k-points): 37 s on 4 vCPUs (AMD EPYC)."]}}